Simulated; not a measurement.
{"formula": "C8H4N8Tl2", "space_group": "C2/c", "property": "orbital make-up of the electronic states", "method": {"name": "r²SCAN+rVV10, with Löwdin's projections of the states", "program": "our DFT code", "known_error": "In our tests on 61 crystals, our DFT code and VASP agreed within 0.05 eV on a centre and 1 point on a share nine times in ten, but another choice of orbitals often changes a share by 10 to 60% of itself, and typically moves a centre by 0.1 eV, or by 0.3 for an early metal's d and 0.7 for a metal's p."}, "notes": ["Our DFT code projects the states on free atoms' orbitals, made orthogonal by Löwdin's method, and our own script averages over energy, so counts and shares are approximate.", "A shell's centre is the mean energy of the middle 80% of its filled states, over all its element's atoms, and its marks are the means around their 10% and 90% points. Its count includes its share of the bonds, so a formally empty shell has one too.", "Energies are from the valence-band top, and states are counted down to −12 eV, or −17 for Tl 6s. A shell may have gaps between its marks, so its centre is a mean and needn't be a level. Weight in a distant band can pull a mark far out, and the centre too.", "The shares of the highest filled and the lowest empty state are means over any states that are degenerate with them. Those within 0.3 eV can differ, since a flatter band nearby can outweigh that state.", "The rest of the states lies in shells that aren't named, such as most elements' outer s, or in no orbital, as between the atoms.", "These states are calculated without spin–orbit coupling, which would split Tl 6p.", "The remaining notes are on the crystal's structure and ground state.", "The gap in r²SCAN+rVV10 is typically 20 to 30% too narrow, by our tests.", "With spin–orbit coupling a gap in r²SCAN+rVV10 is usually too narrow, so it needn't be nearer the real one than the gap without."], "caution": "Some of these results are doubtful; see the notes after them.", "structure": {"cell": {"a": 24.369, "b": 3.806, "c": 12.757, "beta": 116.99}, "sites": [["Tl", "8f", 0.0554, 0.0117, 0.425], ["C", "8f", 0.1404, 0.4086, 0.2906], ["C", "8f", 0.1962, 0.3289, 0.3972], ["C", "8f", 0.2015, 0.4177, 0.5079], ["C", "8f", 0.2455, 0.1598, 0.3906], ["N", "8f", 0.0496, 0.4177, 0.6759], ["N", "8f", 0.0736, 0.4372, 0.112], ["N", "8f", 0.0907, 0.4317, 0.7888], ["N", "8f", 0.1304, 0.325, 0.1813], ["H", "8f", 0.1646, 0.4458, 0.016], ["H", "8f", 0.2419, 0.0867, 0.3056]], "relaxed_in": "r²SCAN+rVV10", "starting_structure": "a measured one from the Crystallography Open Database"}, "values": {"filled_shells": {"Tl 6s": {"electrons_per_atom": 1.9, "centre_eV": -3.1, "lower_mark_eV": -5.8, "upper_mark_eV": -0.7}, "Tl 6p": {"electrons_per_atom": 0.6, "centre_eV": -3.67, "lower_mark_eV": -7.3, "upper_mark_eV": -1.4}, "C 2p": {"electrons_per_atom": 2.8, "centre_eV": -5.0, "lower_mark_eV": -10.3, "upper_mark_eV": -1.0}, "N 2p": {"electrons_per_atom": 3.3, "centre_eV": -4.24, "lower_mark_eV": -10.2, "upper_mark_eV": -1.2}, "H 1s": {"electrons_per_atom": 0.7, "centre_eV": -5.8, "lower_mark_eV": -9.8, "upper_mark_eV": -3.2}}, "shares_within_0.3_eV_of_the_valence_band_top_percent": {"C 2p": 52, "N 2p": 39, "Tl 6s": 5, "Tl 6p": 1, "the rest": 2}, "shares_within_0.3_eV_of_the_conduction_band_bottom_percent": {"C 2p": 60, "N 2p": 29, "Tl 6p": 7, "the rest": 4}, "shares_of_the_highest_filled_state_percent": {"C 2p": 44, "N 2p": 41, "Tl 6s": 10, "Tl 6p": 1, "the rest": 4}, "shares_of_the_lowest_empty_state_percent": {"C 2p": 56, "N 2p": 23, "Tl 6p": 17, "the rest": 4}}, "ground_state": {"method": "r²SCAN+rVV10", "program": "our DFT code", "energy_above_hull_meV_per_atom": 243, "magnetic_order": "none"}, "notes_on_the_results": {"notes": ["What a shell has below the lowest energy that is counted, as in the 2s bands of N, O and F, is left out, so its count can be short. That limit may run through a band here, so the marks and centres of C 2p and N 2p may depend on it."]}, "run_times": {"this_property": ["Our DFT code, r²SCAN+rVV10 single point with density of states (44 atoms, 147 k-points, 1,125-point k-mesh for the density of states): 3.5 min on 16 vCPUs (AMD EPYC)."]}}